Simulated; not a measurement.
{"formula": "Y3Zn9Sn2", "space_group": "Immm", "property": "orbital make-up of the electronic states", "method": {"name": "r²SCAN, with Löwdin's projections of the states", "program": "our DFT code", "known_error": "In our tests on 61 crystals, our DFT code and VASP agreed within 0.05 eV on a centre and 1 point on a share nine times in ten, but another choice of orbitals often changes a share by 10 to 60% of itself, and typically moves a centre by 0.1 eV, or by 0.3 for an early metal's d and 0.7 for a metal's p."}, "notes": ["Our DFT code projects the states on free atoms' orbitals, made orthogonal by Löwdin's method, and our own script averages over energy, so counts and shares are approximate.", "A shell's centre is the mean energy of the middle 80% of its filled states, over all its element's atoms, and its marks are the means around their 10% and 90% points. Its count includes its share of the bonds, so a formally empty shell has one too.", "In our tests against measurement (in arXiv:1505.05245 and arXiv:2007.11150), r²SCAN put the d states of Zn and Cd 1.6 to 3.2 eV too high.", "Energies are from the Fermi level, and states are counted down to −17 eV. A shell may have gaps between its marks, so its centre is a mean and needn't be a level. Weight in a distant band can pull a mark far out, and the centre too.", "Densities of states are of both spins, and are converged to about 5%, except beside narrow peaks and in dips. Those at the Fermi level are averaged over about 0.1 eV, so beside a steep edge they take in its tail.", "The rest of the states lies in shells that aren't named, such as most elements' outer s, or in no orbital, as between the atoms. Most metals' empty p shells aren't projected on, so their neighbours' counts and shares take in part of that weight.", "The d shell of Y is wide enough to take in part of the neighbours' states, so its weight in the filled states and at the Fermi level can be too high.", "These states are calculated without spin–orbit coupling, which would split Sn 5p."], "values": {"filled_shells": {"Y 4d": {"electrons_per_atom": 2.7, "centre_eV": -2.07, "lower_mark_eV": -6.4, "upper_mark_eV": -0.3}, "Zn 3d": {"electrons_per_atom": 10.0, "centre_eV": -7.55, "lower_mark_eV": -8.0, "upper_mark_eV": -7.1}, "Sn 5s": {"electrons_per_atom": 1.6, "centre_eV": -7.86, "lower_mark_eV": -9.9, "upper_mark_eV": -3.3}, "Sn 5p": {"electrons_per_atom": 3.7, "centre_eV": -3.18, "lower_mark_eV": -7.0, "upper_mark_eV": -0.9}}, "states_at_the_fermi_level_per_eV_per_atom": 0.36, "mean_states_per_eV_per_atom_in_ranges_from_the_fermi_level": {"−1.5 to 0 eV": 0.45, "−0.3 to 0 eV": 0.34, "0 to 0.3 eV": 0.31, "0 to 1.5 eV": 0.29}, "shares_at_the_fermi_level_percent": {"Y 4d": 55, "Sn 5p": 10, "Zn 3d": 2, "Sn 5s": 1, "the rest": 32}, "states_at_the_fermi_level_per_eV_per_atom_of_its_element": {"Y 4d": 0.91, "Zn 3d": 0.011, "Sn 5s": 0.022, "Sn 5p": 0.25}}, "structure": {"cell": {"a": 4.212, "b": 9.954, "c": 12.646}, "sites": [["Y", "2a", 0, 0, 0], ["Y", "4i", 0, 0, 0.307], ["Zn", "2d", 0.5, 0, 0.5], ["Zn", "8l", 0, 0.2665, 0.1582], ["Zn", "8l", 0, 0.3784, 0.3377], ["Sn", "4h", 0, 0.2091, 0.5]], "relaxed_in": "r²SCAN", "starting_structure": "a calculated one from the Alexandria database"}, "ground_state": {"method": "r²SCAN", "program": "our DFT code", "energy_above_hull_meV_per_atom": 78, "magnetic_order": "none"}, "notes_on_the_results": {"notes": ["Within 1.5 eV of the Fermi level the density of states, per eV and atom and averaged over about 0.1 eV, is highest (0.51) at −1.35 eV. Within 1.5 eV of the Fermi level it is lowest (0.23) at +1.35 eV."]}, "run_times": {"this_property": ["Our DFT code, r²SCAN single point with density of states (14 atoms, 9×9×9 k-mesh, 17×17×17 k-mesh for the density of states): 92 s on 16 vCPUs (AMD EPYC)."]}}